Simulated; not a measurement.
{"guest": "Ge", "face": "W(110)", "about": "Ge in place of W, from the face inwards. That bears on whether it gathers at the face of a growing film of W, or is buried in it.", "method": "Plane-wave PAW DFT in VASP 6.6.1, with its usual datasets at 450 eV. rev-vdW-DF2 made the structures, from the proposals of the learned potential PET-MAD. RPBE, BEEF-vdW and r²SCAN+rVV10 are single points on those, with all lengths scaled to each one's own lattice. The face is an ideal one, in a small cell with no other defect, and energies are electronic unless they say otherwise. The slab is W48, 11.1 Å thick with its lowest 16 atoms held, in a cell of 0.57 nm² by 24.7 Å. Its k-mesh is 3×3 for structures and 5×5 for energies, which are extrapolated from a Gaussian smearing of 0.2 eV, and have a dipole correction. The slab's runs have no spin, and each state was tested for a magnet from one start in rev-vdW-DF2. Against rev-vdW-DF2's, lengths are +0.8% in RPBE, +0.5% in BEEF-vdW, -0.1% in r²SCAN+rVV10. The guest is counted from solid Ge, and the atom that it replaces from solid W.", "search": "One W atom was replaced in each of 3 of its planes. At each site, PET-MAD relaxed 32 starts up to 1.5 Å off the site, and DFT the lowest one or two that stayed within 2.4 Å of it and left the other atoms on theirs. Any structure in which whole planes of the film had slid was set aside, even if lower, since these values are for the unfaulted film. The guest may be lower between the atoms, on top of the face, or where a neighbour has filled the site, none of which is sought here, and nor is any barrier.", "known_errors": ["Our check against measurements, mostly quoted ones, had only lone atoms in pure metals, with no halogen and only two on a lattice site. It added the interstitials' zero-point energies. For the deepest H's energy against the enthalpy of solution in the bulk, in 14 cases (H), rev-vdW-DF2 was off by a mean 0.11 eV (24% of their mean size), and by 21% in the changes between them, which met our mark. The first figure is 42% in RPBE, 52% in BEEF-vdW and 23% in r²SCAN+rVV10. For the face's state against the deepest, beside the enthalpy of segregation, in 15 cases (C, S, Si and H), rev-vdW-DF2 was off by a mean 0.29 eV (23% of their mean size), and by 56% in the changes between them, which missed our mark. The first figure is 25% in RPBE, 25% in BEEF-vdW and 30% in r²SCAN+rVV10. Those on a lattice site were off by 0.70 eV (50%) and 0.75 eV (79%), against measurements that we had marked beforehand as weak.", "In random samples, the differences between a case's states and tops moved by a mean 0.01 eV (1% of their mean size) and at most 0.10 eV, in 174 cases, with two more k-points each way in rev-vdW-DF2. Lone atoms' formation energies then moved by a mean 0.01 eV (1% of their mean size) and at most 0.14 eV, in 171 cases. The Bader charges' grid wasn't tested.", "Our DFT code, a second code with its own datasets, differed on the energies between states and tops by a mean 0.02 eV (1% of their mean size) and at most 0.14 eV, in 122 cases, and in r²SCAN+rVV10 by a mean 0.02 eV (1% of their mean size) and at most 0.15 eV, in 122 cases. It didn't repeat the formation energies.", "On lattice sites, a larger slab moved those differences in rev-vdW-DF2 by a mean 0.11 eV (13% of their mean size) and at most 0.53 eV, in 18 cases, and the formation energies by a mean 0.09 eV (5% of their mean size) and at most 0.59 eV, in 20 cases.", "Between the atoms, a larger slab moved those differences in rev-vdW-DF2 by a mean 0.08 eV (4% of their mean size) and at most 0.37 eV, in 9 cases, and the formation energies by a mean 0.05 eV (4% of their mean size) and at most 0.20 eV, in 9 cases.", "With three times the starts, on the same potential, 1 of 119 states and 1 of 15 tops were new or over 0.05 eV lower."], "sites": [{"site_under_the_outermost_atoms_Å": 0.0, "the_guest_lies": "in the site", "formation_energy_eV": {"rev-vdW-DF2": -1.14, "RPBE": -1.04, "BEEF-vdW": -1.1, "r²SCAN+rVV10": -1.19, "range": "0.15 eV, 13% of their mean size", "signs": "agree"}, "energy_over_that_at_4.4_Å_eV": {"rev-vdW-DF2": -2.27, "RPBE": -2.23, "BEEF-vdW": -2.32, "r²SCAN+rVV10": -2.36, "range": "0.13 eV, 6% of their mean size", "signs": "agree"}, "in_rev-vdW-DF2": {"move_off_the_site_Å": 0.32, "height_over_the_clean_face's_outermost_atoms_Å": 0.32, "nearest_neighbours_Å": {"W": [2.78, 2.78, 2.78, 2.78, 2.96, 2.97, 3.18, 3.18, 3.34, 3.34]}, "bader_charge_e": -0.39, "largest_move_of_a_film_atom_Å": 0.04, "it_and_its_neighbours_Å": "Ge 0.00 0.00 0.32; W -0.03 -2.76 -0.02; W 2.59 0.95 -0.02; W 0.03 2.76 -0.02; W -2.59 -0.95 -0.02; W 1.30 -0.92 -2.18; W -1.30 0.92 -2.18; W 2.58 -1.82 0.01; W -2.58 1.83 0.01; W -1.28 -1.81 -2.17; W 1.28 1.81 -2.17"}}, {"site_under_the_outermost_atoms_Å": 2.2, "the_guest_lies": "in the site", "formation_energy_eV": {"rev-vdW-DF2": 1.3, "RPBE": 1.36, "BEEF-vdW": 1.38, "r²SCAN+rVV10": 1.35, "range": "0.08 eV, 6% of their mean size", "signs": "agree"}, "energy_over_that_at_4.4_Å_eV": {"rev-vdW-DF2": 0.17, "RPBE": 0.17, "BEEF-vdW": 0.16, "r²SCAN+rVV10": 0.18, "range": "0.02 eV, 12% of their mean size", "signs": "agree"}, "in_rev-vdW-DF2": {"move_off_the_site_Å": 0.01, "height_over_the_clean_face's_outermost_atoms_Å": -2.18, "nearest_neighbours_Å": {"W": [2.72, 2.72, 2.76, 2.76, 2.78, 2.78, 2.78, 2.78, 3.09, 3.09, 3.16, 3.16, 3.17, 3.17]}, "bader_charge_e": -0.28, "largest_move_of_a_film_atom_Å": 0.06, "it_and_its_neighbours_Å": "Ge 0.00 0.00 -2.18; W 1.34 -0.95 -0.01; W -1.34 0.95 -0.01; W 1.30 -0.92 -4.44; W -1.30 0.92 -4.44; W 2.61 0.93 -2.17; W 0.01 2.78 -2.17; W -0.01 -2.78 -2.17; W -2.62 -0.94 -2.17; W 1.30 1.84 -0.06; W -1.30 -1.84 -0.06; W 1.29 1.83 -4.41; W -1.29 -1.83 -4.41; W 2.59 -1.83 -2.17; W -2.59 1.83 -2.17"}}, {"site_under_the_outermost_atoms_Å": 4.4, "the_guest_lies": "in the site", "formation_energy_eV": {"rev-vdW-DF2": 1.13, "RPBE": 1.19, "BEEF-vdW": 1.22, "r²SCAN+rVV10": 1.17, "range": "0.09 eV, 8% of their mean size", "signs": "agree"}, "in_rev-vdW-DF2": {"move_off_the_site_Å": 0.05, "height_over_the_clean_face's_outermost_atoms_Å": -4.47, "nearest_neighbours_Å": {"W": [2.73, 2.73, 2.76, 2.76, 2.76, 2.76, 2.81, 2.81, 3.12, 3.12, 3.18, 3.18, 3.2, 3.2]}, "bader_charge_e": -0.32, "largest_move_of_a_film_atom_Å": 0.03, "it_and_its_neighbours_Å": "Ge 0.00 0.00 -4.47; W 1.31 -0.93 -6.68; W -1.31 0.93 -6.68; W 2.60 0.93 -4.43; W 0.01 2.76 -4.43; W -0.01 -2.76 -4.43; W -2.60 -0.93 -4.43; W 1.31 -0.92 -2.17; W -1.31 0.92 -2.17; W 1.29 1.82 -6.65; W -1.29 -1.82 -6.65; W 2.60 -1.84 -4.42; W -2.60 1.84 -4.42; W 1.29 1.82 -2.18; W -1.29 -1.82 -2.18"}}], "run_times": ["rev-vdW-DF2 single points on a crystal at several volumes in VASP, 2 runs (1 to 2 atoms): 403 to 756 s each on 16 vCPUs (AMD EPYC).", "RPBE single points on a crystal at several volumes in VASP, 2 runs (1 to 2 atoms): 21 to 40 s each on 16 vCPUs (AMD EPYC).", "BEEF-vdW single points on a crystal at several volumes in VASP, 2 runs (1 to 2 atoms): 228 to 414 s each on 16 vCPUs (AMD EPYC, Intel Xeon).", "r²SCAN+rVV10 single points on a crystal at several volumes in VASP, 2 runs (1 to 2 atoms): 94 to 207 s each on 16 vCPUs (AMD EPYC).", "a search with the learned potential PET-MAD, 4 runs (48 atoms): 36 to 49 s each on 16 vCPUs (AMD EPYC).", "rev-vdW-DF2 relaxation of a slab in VASP, with the learned potential PET-MAD choosing the steps, 5 runs (48 atoms): 717 to 1,428 s each on 16 vCPUs (AMD EPYC).", "rev-vdW-DF2 single point on a slab in VASP, with Bader's charges by critic2, 4 runs (48 atoms): 610 to 1,446 s each on 16 vCPUs (AMD EPYC).", "RPBE, BEEF-vdW and r²SCAN+rVV10 single points on a slab in VASP, 4 runs (48 atoms): 2,260 to 5,669 s each on 16 vCPUs (AMD EPYC, Intel Xeon).", "rev-vdW-DF2 test for spin in VASP, 4 runs (48 atoms): 1,117 to 7,964 s each on 16 vCPUs (AMD EPYC)."]}